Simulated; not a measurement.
{"formula": "Co2FeGa", "space_group": "Fm-3m", "property": "relaxed structure and ground state", "method": {"name": "rev-vdW-DF2", "program": "VASP 6.6.1", "in_general": "The crystal is relaxed with density functional theory in VASP, a plane-wave PAW code, using rev-vdW-DF2, a nonlocal van der Waals functional, with spin. DFT starts from a learned potential's guess (PET-MAD or PET-OMat) where that lies near the starting structure, and from the starting structure too where the guess goes far. A few collinear magnetic orders are tried wherever a moment survives, and the relaxation keeps the starting symmetry unless such an order lowers it. All this is at 0 K, for perfectly ordered crystals, without zero-point energy, spin–orbit coupling or a Hubbard U. VASP gives the energies, forces and stresses, and our own optimiser moves the atoms and the cell, with the stress corrected for the finite cutoff.", "caveats": ["This functional's exchange is a GGA's, which makes a magnetic insulator's gap far too narrow, or closes it. In our test rev-vdW-DF2 gave NiCl₂ 1.0 eV, where HSE06 gave 4.2."]}, "notes": ["This functional's exchange is a GGA's, which makes a magnetic insulator's gap far too narrow, or closes it. In our test rev-vdW-DF2 gave NiCl₂ 1.0 eV, where HSE06 gave 4.2."], "values": {"volume_Å3_per_atom": 11.47, "density_g_per_cm3": 8.81, "formation_energy_eV_per_atom": -0.209, "band_gap_eV": 0.0, "magnetic_order": "ferromagnetic", "net_spin_moment_μB_per_formula_unit": 5.01, "largest_atomic_spin_moment_μB": 2.76}, "structure": {"cell": {"a": 5.683}, "sites": [["Co", "8c", 0.25, 0.25, 0.25], ["Fe", "4a", 0, 0, 0], ["Ga", "4b", 0.5, 0.5, 0.5]], "relaxed_in": "rev-vdW-DF2", "starting_structure": "a measured one from the Crystallography Open Database", "before_relaxation": {"space_group": "Fm-3m", "cell": {"a": 5.737}, "sites": [["Co", "8c", 0.25, 0.25, 0.25], ["Fe", "4a", 0, 0, 0], ["Ga", "4b", 0.5, 0.5, 0.5]]}}, "measured": ["Measured at an unlisted temperature: a = 5.737 Å (Buschow et al., Journal of Magnetism and Magnetic Materials 38, 1, 1983; COD 1524168). The relaxed volume is 2.8% smaller."], "notes_on_the_results": {"notes": ["Relaxed Co₂FeGa: space group Fm-3m, 4 atoms in the primitive cell, 11.47 Å³ per atom, 8.81 g/cm³", "Neighbours: Co has 4 Ga at 2.46 Å, 4 Fe at 2.46 Å and 6 Co at 2.84 Å. Fe has 8 Co at 2.46 Å and 6 Ga at 2.84 Å. Ga has 8 Co at 2.46 Å and 6 Fe at 2.84 Å.", "Formation energy: −0.209 eV per atom, from ferromagnetic hcp Co (space group P6_3/mmc), ferromagnetic bcc Fe (space group Im-3m) and α-Ga (space group Cmce).", "Magnetism: ferromagnetic, with a net moment of 5.01 μB per formula unit (μ₀M = 1.273 T). The moments within atomic spheres, whose radii are about 0.4 of each atom's shortest bond and so grow with it, are Co 1.20, Fe 2.76, Ga −0.04 μB.", "This is the lowest state found from nine collinear starts. On the structure relaxed from parallel spins, rougher runs with fewer k-points give the states these energies in meV per Co or Fe atom, by the share of pairs that are opposed: parallel, 0; 1/4 of Co–Fe at 2.46 Å, 1/3 of Co–Co at 2.84 Å and half of Fe–Fe at 4.02 Å (0.9 μB on Co), +115; 1/4 of Co–Fe at 2.46 Å, half of Co–Co at 2.84 Å and half of Fe–Fe at 4.02 Å (0.9 μB on Co), +136. With each relaxed and with the full k-points, the best other state of short period lies 133 meV per Co or Fe atom higher. An order that turns over less often, as with two layers up and two down, or unevenly, as with one spin in four, lies closer to parallel spins, at +115 meV per Co or Fe atom in the rougher runs, but isn't counted as the best other state. The list leaves out further states, from +157 up.", "Band gap (rev-vdW-DF2): none, so it is a metal. Its electrons could fill whole bands, but these overlap the next by at least 1.53 eV. The density of states at the Fermi level, averaged over about 0.1 eV, is 0.26 per eV per atom. Its spin polarisation is 67%, in favour of the majority spin."]}, "run_times": {"this_calculation": ["VASP, rev-vdW-DF2 single point, 11 runs: from 20 s (4 atoms, 5×5×5 k-mesh, spin-polarised, light settings) to 3.4 min (8 atoms, 256 k-points, spin-polarised, light settings) on 16 vCPUs, summing to 19 min.", "VASP, rev-vdW-DF2 single point (16 atoms, 128 k-points, spin-polarised, light settings): 3.6 min on 32 vCPUs (AMD EPYC).", "The learned potential PET-OMat, finite-difference Hessian to precondition DFT's relaxation, 4 runs: from 9 s (8 atoms) to 11 s (4 atoms) on 4 vCPUs (AMD EPYC), summing to 40 s.", "VASP, rev-vdW-DF2 relaxation, 4 runs (spin-polarised): from 71 s (4 atoms, 432 k-points, 2 steps) to 8.2 min (8 atoms, 256 k-points, 4 steps) on 16 vCPUs (AMD EPYC), summing to 20 min.", "VASP, rev-vdW-DF2 single point with band energies (4 atoms, 13×13×13 k-mesh, bands at 96 k-points, spin-polarised): 88 s on 16 vCPUs (AMD EPYC).", "Together these used 13 vCPU-hours."]}}